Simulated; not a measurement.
{"formula": "Co3(C4O4)2(OH)2", "space_group": "C2/m", "property": "electric field gradients and quadrupole couplings", "method": {"name": "r²SCAN", "program": "dft", "known_error": "In our tests on 74 crystals, none a known magnet or with a U, 83 quadrupole couplings lay typically 10% from the measured ones, but small ones can be far off, and in four salts with nearly degenerate d orbitals Fe's Mössbauer splittings were mostly 1.6 to 3 times too large."}, "notes": ["The gradients are for atoms at rest. Vzz is the tensor's principal value of largest size. A coupling is the size of eQVzz/h, for the isotope's tabulated quadrupole moment Q (Stone, IAEA, INDC(NDS)-0833, 2021). A site's number counts its element's sites in the structure's order.", "The gradients are those of the magnetic state, whose order, uneven filling of the orbitals or slight distortion can give a site a gradient or an asymmetry that the structure's symmetry forbids. Where it makes a site's atoms differ, the largest is given. An NQR line leaves out the hyperfine field of that order, which would split it.", "Our tests had no ²H. Where water or a CH₃, NH₃ or NH₄ group turns, a measured coupling is an average, and can be far smaller.", "The remaining notes are on the crystal's structure and ground state.", "r²SCAN can choose the wrong magnetic order, or give one to a crystal that really has none."], "caution": "Some of these results are doubtful; see the notes after them.", "structure": {"cell": {"a": 9.583, "b": 12.597, "c": 5.425, "beta": 90.31}, "sites": [["Co", "2a", 0, 0, 0], ["Co", "4h", 0, 0.1232, 0.5], ["H", "4i", 0.2022, 0, 0.3413], ["C", "8j", 0.1914, 0.2428, 0.1611], ["C", "8j", 0.195, 0.1884, 0.9217], ["O", "4i", 0.1022, 0, 0.3265], ["O", "8j", 0.1212, 0.2375, 0.3527], ["O", "8j", 0.1284, 0.1127, 0.8239]], "relaxed_in": "r²SCAN", "starting_structure": "a measured one from the Crystallography Open Database"}, "values": {"sites": {"Co1": {"Vzz_1e21_V_per_m2": -10.5, "asymmetry": 0.15, "Vzz_axis": "at 85° to its shortest bond (to O)", "isotope": "59Co", "quadrupole_coupling_size_MHz": 106, "highest_NQR_line_MHz": 22.7}, "Co2": {"Vzz_1e21_V_per_m2": 9.82, "asymmetry": 0.47, "Vzz_axis": "at 59° to its shortest bond (to O)", "isotope": "59Co", "quadrupole_coupling_size_MHz": 99.7, "highest_NQR_line_MHz": 20.9}, "H": {"Vzz_1e21_V_per_m2": 4.5, "asymmetry": 0.0, "isotope": "2H", "quadrupole_coupling_size_MHz": 0.311, "highest_NQR_line_MHz": 0.233}, "C1": {"Vzz_1e21_V_per_m2": 3.19, "asymmetry": 0.46}, "C2": {"Vzz_1e21_V_per_m2": 3.27, "asymmetry": 0.75}, "O1": {"Vzz_1e21_V_per_m2": 11.9, "asymmetry": 0.0, "isotope": "17O", "quadrupole_coupling_size_MHz": 7.39, "highest_NQR_line_MHz": 2.22}, "O2": {"Vzz_1e21_V_per_m2": -12.1, "asymmetry": 0.75, "isotope": "17O", "quadrupole_coupling_size_MHz": 7.52, "highest_NQR_line_MHz": 2.07}, "O3": {"Vzz_1e21_V_per_m2": -11.5, "asymmetry": 0.89, "isotope": "17O", "quadrupole_coupling_size_MHz": 7.15, "highest_NQR_line_MHz": 1.93}}}, "ground_state": {"method": "r²SCAN", "program": "dft", "energy_above_hull_meV_per_atom": 296, "magnetic_order": "ferromagnetic", "kind_of_order_is_decided_in_this_method": false}, "notes_on_the_results": {"notes": ["By Löwdin's projections, Co1's d orbitals hold 7.27 electrons, and dxy + dx²−y² − (dxz + dyz)/2 − dz² is −0.48, with z along the axis of Vzz; Co2's d orbitals hold 7.25 electrons, and dxy + dx²−y² − (dxz + dyz)/2 − dz² is +0.37, with z along the axis of Vzz. These counts move charge from anions to cations, so they compare only between sites with like neighbours, and to about 0.03 electron. A positive imbalance makes Vzz more positive, but uneven p orbitals, which aren't counted, often outweigh it.", "Where the asymmetry is near 1, Vzz's sign and axis say little.", "The remaining notes are on the crystal's structure and ground state.", "The magnetic order is undecided, since the lowest states are too close to rank with confidence.", "The gap depends on the order: in r²SCAN and on the same k-points, another state, with opposed spins and no net moment, has a gap that is 0.11 eV wider.", "Without a U, the gap in r²SCAN of a compound with moments on an open d shell can be several times too narrow."]}, "run_times": {"this_property": ["r²SCAN single point with electric field gradients (23 atoms, 128 k-points, spin-polarised): 40 s on 16 vCPUs (AMD EPYC).", "r²SCAN single point (23 atoms, 128 k-points, spin-polarised): 53 s on 16 vCPUs (AMD EPYC).", "Together these used 25 vCPU-minutes."]}}